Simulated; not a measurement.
{"formula": "FeNi4Cu3", "space_group": "I4/mmm", "property": "Bader charges", "method": {"name": "r²SCAN, with Bader's analysis of the density", "program": "our DFT code", "known_error": "In our tests on over 100 crystals, our DFT code's and VASP's mean charges of an element differed by 0.01 e in the median, and by about 0.3 e at most, in perchlorates, where our DFT code's match a calculation with all the electrons."}, "notes": ["Sites are numbered by element in the order of the structure's list, and are given only where an element's atoms differ by 0.05 e or more.", "A Bader charge is not an oxidation state: in a salt it's usually smaller, and in an alloy it also counts how the atoms share the space.", "Our own script averages the atoms' charges, and gives any maximum of the density on a bond between two like atoms of a non-metal or metalloid to those atoms.", "Electrons between the atoms, as in an electride, count as an atom's unless the density has a maximum there.", "The remaining notes are on the crystal's structure and ground state.", "r²SCAN puts the magnetic metals Cr, Fe and Co too low in energy beside many of their compounds, so one that has been made can seem unstable, most of all where that element is among its competing phases.", "r²SCAN can give a metal moments that are too large, or that the real one lacks, and can choose the wrong order."], "caution": "The crystal's structure or ground state is in some doubt; see the notes after the results.", "values": {"mean_charges_e": {"Fe": 0.51, "Ni": -0.12, "Cu": -0.01}, "charges_of_unlike_sites_e": {"Cu1": -0.08, "Cu2": 0.02}, "mean_basin_volumes_Å3": {"Fe": 10.2, "Ni": 11.2, "Cu": 10.9}}, "structure": {"cell": {"a": 3.595, "c": 13.615}, "sites": [["Fe", "2a", 0, 0, 0], ["Ni", "8g", 0, 0.5, 0.1236], ["Cu", "2b", 0, 0, 0.5], ["Cu", "4e", 0, 0, 0.2506]], "relaxed_in": "r²SCAN", "starting_structure": "a calculated one from the Alexandria database"}, "ground_state": {"method": "r²SCAN", "program": "our DFT code", "energy_above_hull_meV_per_atom": 81, "magnetic_order": "ferromagnetic", "kind_of_order_is_decided_in_this_method": false}, "notes_on_the_results": {"notes": ["The remaining notes are on the crystal's structure and ground state.", "The magnetic order is undecided, since the lowest states are too close to rank with confidence."]}, "run_times": {"this_property": ["Our DFT code, r²SCAN single point with Bader charges (8 atoms, 1,024 k-points, spin-polarised): 85 s on 4 vCPUs (AMD EPYC)."]}}